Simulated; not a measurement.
{"formula": "Bi2SiO5", "space_group": "Pnma", "property": "point defect", "of": {"defect": "Si vacancy"}, "method": {"name": "r²SCAN supercell at one k-point, searched from several starting structures in PBEsol, corrected for its size, and set against HSE06's band edges", "program": "VASP 6.6.1, with our DFT code for the band edges and the permittivity, and pydefect 0.10.1 for the correction"}, "notes": ["Charges from +2 to −4 were calculated, in a supercell of 96 atoms whose images lie 10.9 Å apart. There, at one mean-value k-point, away from Γ, VASP relaxed 23 defect structures with PBEsol, and then, with r²SCAN, the best at each charge that the defect held. A relaxation stops, often at its first step in the second functional, once it is predicted to gain under 4 meV more in the first or 8 meV in the second, and that gain is counted. One that runs out of steps may have up to 50 meV left. The size correction (after Kumagai and Oba) uses a static permittivity taken as 13 to over 200 by axis. In our DFT code's perturbation theory with r²SCAN a polar vibration is imaginary, at 312i cm⁻¹, so the crystal has no static permittivity of its own, and that vibration is taken as real and very soft.", "The band edges are HSE06's, by our DFT code, 3.8 eV apart. Aligned by the mean electrostatic potential, HSE06's valence-band top lies 0.60 eV below r²SCAN's, and its conduction-band bottom 0.24 eV above r²SCAN's, whose gap is 2.93 eV with the supercell's settings. These values leave out spin–orbit coupling, which narrows the ground state's gap by 0.33 eV. Unless it is said below, a deep level stays put while those edges move, so its depth changes by that edge's shift.", "The remaining notes are on the crystal's structure and ground state.", "With spin–orbit coupling a gap in r²SCAN is usually too narrow, so it needn't be nearer the real one than the gap without."], "caution": "Some of these results are doubtful; see the notes after them.", "values": {"stable_charges": null, "transition_levels": null, "formation_energy_with_fermi_level_at_valence_band_top_eV": null, "formation_energy_with_fermi_level_in_mid_gap_eV": null}, "structure": {"cell": {"a": 10.914, "b": 3.851, "c": 10.953}, "sites": [["Bi", "4c", 0.0578, 0.25, 0.2118], ["Bi", "4c", 0.1482, 0.25, 0.5381], ["Si", "4c", 0.2168, 0.25, 0.8484], ["O", "4c", 0.0049, 0.25, 0.3971], ["O", "4c", 0.0757, 0.25, 0.8016], ["O", "4c", 0.2492, 0.25, -0.003], ["O", "4c", 0.2647, 0.25, 0.359], ["O", "4c", 0.3243, 0.25, 0.7414]], "relaxed_in": "r²SCAN", "starting_structure": "a calculated one from the Materials Project"}, "ground_state": {"method": "r²SCAN", "program": "our DFT code", "energy_above_hull_meV_per_atom": 115, "magnetic_order": "none"}, "notes_on_the_results": {"notes": ["By its imaginary polar vibration the perfect crystal would distort at 0 K, and these numbers are for the undistorted form.", "In our DFT code's perturbation theory with r²SCAN a polar vibration at Γ is imaginary, at 312i cm⁻¹, so the crystal would distort, unless zero-point motion or heat holds it. The numbers below are for its undistorted form, and may include some of that distortion's gain. Any correction for the cell's size uses a stand-in for its permittivity. So they are printed only as calculated, and, whatever is said below, none counts as a value.", "The defect's levels aren't settled, since at a charge of −2, −3 and −4 the whole cell rearranged. Started from the same rearrangement, the perfect supercell falls by 2.49 eV in PBEsol, so at the search's rough settings the crystal itself isn't stable.", "These further numbers aren't settled. States at a charge of −2, −3 and −4 aren't counted, since the whole cell rearranged. If they are counted, then by r²SCAN's own states, at −2, −3 and −4, (−2/−4) lies 0.91 eV above the valence-band top, and the uncounted state at a charge of −3 misses being stable by 0.40 eV. A rearranged cell's energy may include the 2.49 eV that the perfect supercell gains too. The formation energy in mid-gap is then −3.86 eV, under the conditions of growth that favour the defect most.", "The remaining notes are on the crystal's structure and ground state.", "Another structure of this formula, one from the Materials Project in space group Cmc2_1, lies 104 meV per atom below the crystal.", "Without spin–orbit coupling, a wide gap in r²SCAN of an oxide of Bi is typically within about 10% of the measured edge of absorption."], "on_the_method": {"known_error": "This sort of defect wasn't checked systematically, but donors' levels deeper than 0.1 eV were 0.4 eV from measured ones on average, and anion vacancies' 0.6 eV; formation energies were 0.5 eV off for Schottky and Frenkel pairs, nearly all in halides, and a like calculation of neutral oxygen vacancies was 0.8 eV off."}}, "run_times": {"this_property": ["Our DFT code, r²SCAN single point (32 atoms, 24 k-points): 17 s on 4 vCPUs (AMD EPYC).", "Our DFT code, r²SCAN single point (32 atoms, 90 k-points): 14 s on 16 vCPUs (AMD EPYC).", "Our DFT code, HSE06 single point (32 atoms, 32 k-points): 81 s on 32 vCPUs (Intel Xeon).", "Our DFT code, r²SCAN single point with band energies (32 atoms, 48 k-points, bands at 4 k-points): 17 s on 16 vCPUs (Intel Xeon).", "Our DFT code, r²SCAN DFPT Γ-point phonons, permittivity and Born charges with their ground state (32 atoms, 24 k-points, further k-points of its own for the field's response): 2.0 min on 16 vCPUs (Intel Xeon).", "pydefect, finite-size charge corrections, 23 runs: 3 to 7 s each on 4 vCPUs, summing to 94 s.", "Its runs, timed or not, include those on the perfect crystal, and any on an element, but not those behind its hull of competing phases."]}}